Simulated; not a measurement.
{"formula": "SrPd2F6", "space_group": "C2/m", "property": "spin–orbit splittings at the band edges", "method": {"name": "r²SCAN with spin–orbit coupling", "program": "dft", "known_error": "In our tests on 11 semiconductors with no atom heavier than tellurium, r²SCAN's split-off energies were typically 5% under the measured ones (in Carrier and Wei, arXiv:cond-mat/0403409), while its gaps are usually too narrow, and its spin splittings have had only one test against measurement (Sakano et al., arXiv:1205.3005)."}, "notes": ["The bands, and so the gap, were made self-consistent with spin–orbit coupling, with no atom moved.", "The crystal has an inversion, which with time reversal keeps every level twofold, so no band's spins are split.", "Coordinates of k are in the reciprocal axes of the conventional cell."], "caution": "The crystal's structure or ground state is in some doubt; see the notes after the results.", "structure": {"cell": {"a": 12.761, "b": 4.03, "c": 5.48, "beta": 94.3}, "sites": [["Sr", "2a", 0, 0, 0], ["Pd", "4i", 0.2814, 0, 0.738], ["F", "4i", 0.1292, 0, 0.7015], ["F", "4i", 0.2056, 0, 0.216], ["F", "4i", 0.4358, 0, 0.781]], "relaxed_in": "r²SCAN+rVV10", "starting_structure": "a calculated one from the Alexandria database"}, "values": {"r²SCAN_gap_without_the_coupling_eV": 0.6, "r²SCAN_gap_with_the_coupling_eV": 0.53, "valence_top_at": "near k = (0.6, 0.31, −0.5)", "conduction_bottom_at": "Γ", "valence_spin_splitting_meV": 0, "valence_spin_splitting_coefficient_α_eV_Å": 0, "conduction_spin_splitting_meV": 0, "conduction_spin_splitting_coefficient_α_eV_Å": 0}, "ground_state": {"method": "r²SCAN+rVV10", "program": "dft", "energy_above_hull_meV_per_atom": 137, "magnetic_order": "none"}, "notes_on_the_results": {"notes": ["Without the coupling, neither edge is a threefold level that lies clear of the other bands, so no split-off energy is given.", "The remaining notes are on the crystal's structure and ground state.", "In our tests on compounds of Rh, Ir, Pd, Pt or Au with oxygen or a halogen, so narrow a gap in r²SCAN+rVV10 was typically 45 to 65% narrower than HSE06's, which may itself be too wide."]}, "run_times": {"this_property": ["r²SCAN single point, 2 runs (9 atoms): 7 s (72 k-points) and 13 s (270 k-points) on 4 vCPUs (AMD EPYC).", "r²SCAN single point with band energies (9 atoms, 162 k-points, bands at 226 k-points): 7 s on 16 vCPUs (AMD EPYC).", "r²SCAN single point with band energies (9 atoms, 162 k-points, bands at 20 k-points): 11 s on 4 vCPUs (AMD EPYC).", "r²SCAN+SOC single point with band energies (9 atoms, 120 k-points, with a search for the band edges over many further k-points): 7 s on 16 vCPUs (AMD EPYC).", "Together these used 5.8 vCPU-minutes."]}}